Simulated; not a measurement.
{"formula": "Zn4InGaO7", "space_group": "P6_3/mmc", "property": "band gap under pressure", "method": {"name": "r²SCAN, from cells of slightly less and more volume with the shape and atoms relaxed, at 0 K", "program": "dft", "known_error": "In our tests of r²SCAN on nine mostly stiff crystals without moments, the gap's dE/d ln V was on average 1.0 eV from the measured one and its dE/dP 7 meV per GPa, though a soft crystal's error per GPa can be many times that."}, "notes": ["The remaining notes are on the crystal's structure and ground state.", "The gap of an oxide of Zn, Cd, In or tetravalent Sn in r²SCAN is often half the real one."], "structure": {"cell": {"a": 3.279, "c": 32.831}, "sites": [["Zn", "4e", 0, 0, 0.1713], ["Zn", "4f", "1/3", "2/3", 0.0928], ["In", "2a", 0, 0, 0], ["Ga", "2c", "1/3", "2/3", 0.25], ["O", "2b", 0, 0, 0.25], ["O", "4e", 0, 0, 0.1114], ["O", "4f", "1/3", "2/3", 0.0331], ["O", "4f", "1/3", "2/3", 0.19]], "relaxed_in": "r²SCAN", "starting_structure": "a calculated one from the Materials Project"}, "values": {"gap_slope_with_pressure_meV_per_GPa": 16.2, "gap_slope_with_log_volume_eV": -2.66, "least_direct_gap_slope_with_log_volume_eV": -2.66, "hydrostatic_bulk_modulus_GPa": 164}, "ground_state": {"method": "r²SCAN", "program": "dft", "energy_above_hull_meV_per_atom": 13, "band_gap_eV": 1.54, "magnetic_order": "none"}, "notes_on_the_results": {"notes": ["With 2% less and more volume (steps of 0.02 in ln V), and the shape and atoms relaxed, the pressure changes by +3.43 and −3.14 GPa, which is a bulk modulus of 164 GPa. Each 1% of volume changes a by 0.34% and c by 0.33%.", "The r²SCAN gap changes by +53 meV when squeezed and by −54 meV when stretched, so dE/d ln V is −2.66 eV and dE/dP is 16.2 meV per GPa.", "The gap stays direct, so the least direct gap has nearly the same slope."]}, "run_times": {"this_property": ["r²SCAN relaxation in a fixed cell, 5 runs (26 atoms, 242 k-points): from 15 s (2 steps) to 85 s (4 steps) on 16 vCPUs (AMD EPYC), summing to 3.2 min.", "r²SCAN single point with band energies, 3 runs (26 atoms, 49 k-points, bands at 22 k-points): 28 to 30 s each on 4 vCPUs (Intel Xeon), summing to 86 s.", "Together these used 58 vCPU-minutes."]}}